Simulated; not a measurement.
{"material": "amorphous Hf₀.₉In₀.₁O₁.₉₅ on Si", "family": "amorphous insulators on silicon, germanium and other cubic channels", "design": {"channel": "Si", "host": "Hf", "guest": "In", "share": 0.1, "nitrogen": 0}, "what": "one cell of amorphous Hf₀.₉In₀.₁O₁.₉₅", "formula": "Hf32In4O70", "method": "Quenched from the melt with the learned potential PET-MAD, which also gave the vibrations, and relaxed with its cell in r²SCAN (our DFT code). The gap with vibrations is from one snapshot, so its difference from the gap at rest is noisy. A gap is at Γ. It passes over one filled level for every 20 anions, and up to as many empty ones that are spread over fewer than ten atoms. The optical permittivity is from r²SCAN in VASP.", "check_against_measurements": {"summary": "This method failed its check, against internal photoemission from one group on 12 channels and photoemission from seven groups on silicon. Between channels, a change in the insulator's conduction edge over the channel's valence edge was 0.68 eV off (root mean square), where 0.5 was allowed and predicting no change gives 0.70. A change of insulator was 0.69 eV off for electrons, against 0.64, and 0.87 for holes, against 0.92. Without silica, both were about twice as far off as predicting no change. Against internal photoemission, the conduction edges of insulators other than silica lay 0.5 eV too low on silicon, on average, and 0.5 eV too high on germanium. Barriers for holes were 0.7 eV too high on average, and Al₂O₃'s and HfO₂'s on silicon 0.9 to 2.3 eV too high. Nine of the alloy channels weren't compared, SiGe among them. The channel's gap, which the barrier for electrons subtracts, is unchecked, as are the density, the permittivity and the bonds.", "properties": {}}, "caveats": ["By our own rule, a cell is partly crystallised if its cations' strongest Bragg peak is over half a perfect crystal's. Glassy ones have 0.15 to 0.4 of it, and some lie between.", "The hybrid's gaps of these glasses can miss those of real films by about 2 eV either way. Silica's is 9.9 eV against a measured 8.9 (Afanas'ev and Stesmans, 2000)."], "quench_ps": 13.8, "partly_crystallised": false, "density_g_cm3": 8.907, "optical_permittivity_zz": 4.192, "gap_ev": {"r2scan": 4.107, "hse06": 5.179, "dielectric_dependent_pbe0": 5.821, "dielectric_dependent_pbe0_with_vibrations": 5.564}, "cations": {"Hf": {"anions_around": 6.594, "median_bond_angstrom": 2.124}, "In": {"anions_around": 5.75, "median_bond_angstrom": 2.19}}, "largest_force_left_ev_angstrom": 0.03, "structure_from_learned_potential": {"lattice_angstrom": [[11.183, 0.0, 0.0], [0.0, 11.183, 0.0], [0.0, 0.0, 11.183]], "sites_fractional": [["Hf", 0.8667, 0.2839, 0.7471], ["Hf", 0.1019, 0.7049, 0.9891], ["Hf", 0.1124, 0.4113, 0.8185], ["O", 0.9349, 0.9978, 0.7398], ["O", 0.3027, 0.983, 0.1905], ["In", 0.3617, 0.3356, 0.938], ["O", 0.6674, 0.9725, 0.7298], ["Hf", 0.265, 0.1036, 0.4338], ["O", 0.3399, 0.7117, 0.2753], ["O", 0.9074, 0.2685, 0.3296], ["O", 0.9948, 0.866, 0.9572], ["O", 0.5854, 0.1242, 0.9976], ["O", 0.0172, 0.8689, 0.2422], ["In", 0.6335, 0.456, 0.5754], ["O", 0.4422, 0.0563, 0.4305], ["O", 0.7958, 0.7952, 0.1579], ["O", 0.063, 0.1164, 0.0756], ["O", 0.8888, 0.5167, 0.3674], ["O", 0.9296, 0.4438, 0.8453], ["Hf", 0.4019, 0.359, 0.2459], ["O", 0.8508, 0.8342, 0.5909], ["Hf", 0.3116, 0.8737, 0.8496], ["O", 0.5417, 0.9279, 0.1998], ["O", 0.7912, 0.5451, 0.1816], ["O", 0.6194, 0.6141, 0.7465], ["In", 0.4598, 0.0896, 0.1422], ["Hf", 0.7852, 0.3885, 0.2907], ["Hf", 0.3956, 0.8248, 0.1359], ["O", 0.9288, 0.6483, 0.0318], ["Hf", 0.1999, 0.587, 0.313], ["Hf", 0.4967, 0.9906, 0.6031], ["O", 0.2272, 0.6214, 0.5007], ["O", 0.8476, 0.7356, 0.8155], ["O", 0.5533, 0.8202, 0.5805], ["O", 0.135, 0.4387, 0.4177], ["O", 0.6951, 0.9417, 0.4518], ["Hf", 0.5948, 0.9633, 0.8948], ["O", 0.6431, 0.7969, 0.9402], ["O", 0.9973, 0.6249, 0.6702], ["Hf", 0.8513, 0.469, 0.0332], ["Hf", 0.9789, 0.8259, 0.7282], ["O", 0.0481, 0.2353, 0.7735], ["O", 0.4746, 0.4681, 0.9514], ["O", 0.104, 0.6446, 0.1671], ["Hf", 0.7044, 0.7437, 0.4961], ["Hf", 0.1916, 0.6623, 0.6716], ["O", 0.4328, 0.9339, 0.9892], ["Hf", 0.9205, 0.6717, 0.2384], ["O", 0.1429, 0.7825, 0.8121], ["O", 0.1755, 0.3341, 0.9688], ["Hf", 0.2053, 0.151, 0.717], ["O", 0.1618, 0.9638, 0.3921], ["O", 0.7825, 0.5905, 0.5736], ["O", 0.4338, 0.7212, 0.8544], ["O", 0.5052, 0.68, 0.1144], ["Hf", 0.8051, 0.5721, 0.7558], ["Hf", 0.002, 0.5219, 0.5112], ["O", 0.192, 0.0246, 0.8419], ["O", 0.4726, 0.3591, 0.5627], ["O", 0.8439, 0.7805, 0.3722], ["O", 0.8531, 0.1997, 0.908], ["O", 0.7585, 0.3253, 0.1125], ["O", 0.3535, 0.2432, 0.1015], ["Hf", 0.5309, 0.2248, 0.4491], ["O", 0.447, 0.9816, 0.778], ["Hf", 0.0076, 0.862, 0.4343], ["Hf", 0.8203, 0.8072, 0.984], ["O", 0.5533, 0.6089, 0.4979], ["O", 0.7318, 0.3962, 0.7229], ["O", 0.3185, 0.0645, 0.6087], ["O", 0.5267, 0.2192, 0.2648], ["O", 0.1401, 0.1877, 0.5442], ["Hf", 0.1273, 0.0041, 0.2091], ["O", 0.2903, 0.2952, 0.7704], ["Hf", 0.5569, 0.6217, 0.9454], ["Hf", 0.1278, 0.294, 0.1384], ["O", 0.9348, 0.0294, 0.4673], ["Hf", 0.9693, 0.21, 0.4803], ["O", 0.3678, 0.5026, 0.3711], ["Hf", 0.7075, 0.9076, 0.2719], ["O", 0.2382, 0.4294, 0.1974], ["O", 0.764, 0.0636, 0.2065], ["O", 0.5452, 0.4643, 0.234], ["Hf", 0.5008, 0.6201, 0.3046], ["O", 0.2529, 0.7989, 0.0214], ["O", 0.7761, 0.9847, 0.9675], ["Hf", 0.3007, 0.4409, 0.532], ["O", 0.0452, 0.6739, 0.3851], ["O", 0.6748, 0.3445, 0.4255], ["O", 0.3566, 0.5524, 0.6702], ["O", 0.3241, 0.7972, 0.676], ["O", 0.155, 0.4603, 0.6508], ["O", 0.9897, 0.3944, 0.12], ["O", 0.8374, 0.1795, 0.6067], ["Hf", 0.7516, 0.1511, 0.0562], ["O", 0.6255, 0.7436, 0.3318], ["O", 0.7284, 0.5525, 0.9307], ["Hf", 0.7848, 0.0083, 0.5983], ["O", 0.0934, 0.8169, 0.5872], ["O", 0.6088, 0.1273, 0.5763], ["O", 0.1575, 0.5716, 0.8802], ["In", 1.0, 0.058, 0.9079], ["O", 0.1522, 0.1707, 0.2851], ["O", 0.943, 0.3673, 0.5827], ["Hf", 0.4719, 0.686, 0.6737], ["O", 0.3448, 0.2746, 0.4045]]}, "structure_after_r2scan": {"lattice_angstrom": [[11.021, 0.076, 0.205], [0.076, 11.072, 0.133], [0.205, 0.133, 11.145]], "sites_fractional": [["Hf", 0.8838, 0.2799, 0.7374], ["Hf", 0.0954, 0.7015, 0.9808], ["Hf", 0.118, 0.3973, 0.8577], ["O", 0.9297, 0.0112, 0.7283], ["O", 0.3026, 0.9886, 0.2027], ["In", 0.4275, 0.2789, 0.9498], ["O", 0.6666, 0.9935, 0.7228], ["Hf", 0.2729, 0.108, 0.4283], ["O", 0.3202, 0.7186, 0.2847], ["O", 0.8861, 0.2946, 0.3263], ["O", 0.9734, 0.875, 0.941], ["O", 0.5663, 0.1396, 0.002], ["O", 0.0175, 0.8718, 0.2409], ["In", 0.6155, 0.4511, 0.6034], ["O", 0.4561, 0.066, 0.3987], ["O", 0.789, 0.7924, 0.1537], ["O", 0.0807, 0.1179, 0.0719], ["O", 0.8469, 0.5482, 0.3755], ["O", 0.9286, 0.4399, 0.8382], ["Hf", 0.4203, 0.3871, 0.2185], ["O", 0.8569, 0.848, 0.5795], ["Hf", 0.3023, 0.8729, 0.8472], ["O", 0.5415, 0.9216, 0.1898], ["O", 0.8208, 0.541, 0.1703], ["O", 0.598, 0.581, 0.7589], ["In", 0.4712, 0.0945, 0.1952], ["Hf", 0.7537, 0.409, 0.2885], ["Hf", 0.381, 0.8304, 0.1346], ["O", 0.9244, 0.6484, 0.9951], ["Hf", 0.184, 0.5746, 0.3091], ["Hf", 0.5174, 0.9911, 0.5952], ["O", 0.1662, 0.566, 0.5213], ["O", 0.8187, 0.7481, 0.7987], ["O", 0.5638, 0.812, 0.5999], ["O", 0.0887, 0.4248, 0.3865], ["O", 0.6821, 0.9479, 0.458], ["Hf", 0.5801, 0.9671, 0.8906], ["O", 0.6215, 0.7908, 0.9345], ["O", 0.9883, 0.6199, 0.6813], ["Hf", 0.8602, 0.4582, 0.0219], ["Hf", 0.9667, 0.8356, 0.7288], ["O", 0.0624, 0.2273, 0.7916], ["O", 0.4751, 0.4402, 0.0289], ["O", 0.0862, 0.6353, 0.1628], ["Hf", 0.7058, 0.7447, 0.5005], ["Hf", 0.1822, 0.6617, 0.6755], ["O", 0.4184, 0.9313, 0.9811], ["Hf", 0.9139, 0.6808, 0.242], ["O", 0.1313, 0.7862, 0.8126], ["O", 0.2336, 0.3047, 0.9564], ["Hf", 0.2494, 0.1738, 0.7228], ["O", 0.1638, 0.9685, 0.3981], ["O", 0.7818, 0.5947, 0.587], ["O", 0.4108, 0.6942, 0.8645], ["O", 0.489, 0.6781, 0.1228], ["Hf", 0.8052, 0.5698, 0.7658], ["Hf", 0.9728, 0.5394, 0.51], ["O", 0.1984, 0.0269, 0.8274], ["O", 0.4537, 0.3535, 0.5684], ["O", 0.8377, 0.7998, 0.3687], ["O", 0.853, 0.1948, 0.9072], ["O", 0.7631, 0.3278, 0.109], ["O", 0.3527, 0.2334, 0.1337], ["Hf", 0.5327, 0.2419, 0.443], ["O", 0.45, 0.9486, 0.7635], ["Hf", 0.0065, 0.8707, 0.4372], ["Hf", 0.8017, 0.8039, 0.9751], ["O", 0.5492, 0.6084, 0.5078], ["O", 0.7381, 0.3882, 0.7288], ["O", 0.3391, 0.0706, 0.5947], ["O", 0.5585, 0.2542, 0.2558], ["O", 0.1739, 0.2227, 0.5389], ["Hf", 0.1234, 0.0092, 0.2149], ["O", 0.4057, 0.1992, 0.7938], ["Hf", 0.5416, 0.6111, 0.9594], ["Hf", 0.1585, 0.2874, 0.1277], ["O", 0.9417, 0.0467, 0.4492], ["Hf", 0.9935, 0.2426, 0.4502], ["O", 0.3534, 0.5044, 0.3705], ["Hf", 0.7054, 0.9093, 0.2734], ["O", 0.2422, 0.4388, 0.1857], ["O", 0.7579, 0.0671, 0.2026], ["O", 0.569, 0.4895, 0.2598], ["Hf", 0.4866, 0.6345, 0.3275], ["O", 0.2326, 0.8091, 0.0287], ["O", 0.7484, 0.9824, 0.9695], ["Hf", 0.2799, 0.408, 0.5314], ["O", 0.0372, 0.6799, 0.3846], ["O", 0.67, 0.3615, 0.4467], ["O", 0.3412, 0.5572, 0.6431], ["O", 0.3148, 0.7902, 0.6751], ["O", 0.226, 0.3668, 0.7089], ["O", 0.0321, 0.3867, 0.0416], ["O", 0.8544, 0.1997, 0.5851], ["Hf", 0.7406, 0.1544, 0.05], ["O", 0.616, 0.7535, 0.3433], ["O", 0.7209, 0.5504, 0.9409], ["Hf", 0.7937, 0.0309, 0.5846], ["O", 0.0909, 0.8122, 0.5871], ["O", 0.6174, 0.1397, 0.5613], ["O", 0.161, 0.5719, 0.865], ["In", 0.0135, 0.065, 0.9001], ["O", 0.1313, 0.1804, 0.2947], ["O", 0.9729, 0.3771, 0.5907], ["Hf", 0.4622, 0.678, 0.6805], ["O", 0.3506, 0.2799, 0.3825]]}, "run_times": ["r²SCAN and HSE06 on the channel's crystal in our DFT code (8 atoms): 26 s on 16 vCPUs (Intel Xeon).", "melt, quench and vibrations of the glass with PET-MAD, 6 runs (106 atoms): 1,585 to 1,782 s each on 4 vCPUs (AMD EPYC, Intel Xeon).", "r²SCAN relaxation of the glass in our DFT code, 6 runs (106 atoms): 212 to 595 s each on 16 vCPUs (AMD EPYC).", "levels of the glass in our DFT code, once with HSE06 and twice with dielectric-dependent PBE0, 6 runs (106 atoms): 540 to 1,050 s each on 16 vCPUs (AMD EPYC).", "melt and quench of the insulator on the channel with PET-MAD, 10 runs (216 atoms): 1,036 to 1,395 s each on 16 vCPUs (AMD EPYC).", "r²SCAN relaxation of the stack in our DFT code, 10 runs (216 atoms): 170 to 409 s each on 16 vCPUs (AMD EPYC, Intel Xeon)."]}